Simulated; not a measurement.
{"material": "amorphous SiO₂/largely crystalline HfO₂ with an oxide layer of Gd, at 10.9×10¹⁴ cations/cm²", "family": "thinner and thicker dipole layers between amorphous silica and largely crystalline hafnia", "design": {"dopant": "Gd", "codopant": null, "share": 50, "cations": 12}, "added_cations_1e14_per_cm2": {"Gd": 10.88}, "method": "Learned potentials made this structure. NEP89 quenched the two films, and PET-MAD relaxed them, and then, with every mass set to 25 u, melted the middle of the stack at 5000 K, held it at 3200 K for 4.5 ps, cooled it to 1400 K in 9 ps and then to 100 K, and relaxed it. r²SCAN in VASP at 420 eV (PAW, Γ point, dipole correction) then relaxed it for up to 12 steps, towards 0.12 eV/Å. Atoms tagged 0 stayed where the potentials put them, and those tagged 2 moved as one body. A threshold shift is the vacuum step of a blank, which is the same stack with a layer of HfO₂, less this stack's. The learned potential is poor for open 4f shells, so it melted Y in place of Gd, and only the DFT relaxation tells the two apart. There Gd is trivalent, with its 4f electrons held in the core, so their levels are left out of the gap. Our DFT code has no PAW file of Eu, Gd or Yb with 4f in the core, so VASP calculated these cells. The undoped ones are our DFT code's. The blank's layer has as many cations as this one. What HSE06 adds to the blank is taken from a blank with eight. No cell was tested for whether bonds still join the silica to the hafnia.", "check_against_measurements": "At this dose the method failed its check. With La, Al and Y, mean shifts from the blank were 0.37 V off, where predicting no shift gives 0.29, though the three came out in the measured order. From the stack with no layer, which wasn't the check's zero, they were 0.20 V off. The measured values were interpolated or scaled from other doses, and the other elements and quantities are unchecked at this one. Measured with Gd alone, in other stacks: about −0.35 V from a cap of unknown dose, though +0.11 V without the gate's silicon overlayer (Caraveo-Frescas et al., Applied Physics Letters, 2012).", "limits": "There is no silicon channel, gate metal or fixed charge, and the layer was put at the interface by hand. The potentials have no explicit long-range electrostatics. PET-MAD's energies favour large dipoles more than r²SCAN's do, so it probably exaggerates differences between layers. The slab's free faces can set its gap. The melt's height is fixed by an assumed volume for each oxide, which the added thickness mostly repeats.", "note": "This is one small glass. Its step scatters from glass to glass by 0.6 to 1.2 V, depending on the layer, so only the mean of many is a prediction. A state's shares are of its weight inside VASP's PAW spheres, and another division would give other shares.", "zero_of_the_shifts": "The blank only adds HfO₂ to HfO₂, which should shift nothing, yet its vacuum step lies 0.41 ± 0.05 V from that of the stack with no layer, for an unknown cause. So the zero of these shifts is unsure by about that much, and those from the blank were mostly more negative than the measured ones.", "threshold_shift_of_all_cells_V": {"mean": -0.701, "standard_error": 0.078, "cells": 128, "mean_from_the_stack_with_no_layer": -0.291}, "r2SCAN": {"vacuum_step_hafnia_less_silica_eV": -1.323, "slab_gap_eV": 4.317, "highest_filled_state_shares": {"Si": 0.0, "O": 0.84, "Hf": 0.04, "Gd": 0.12}, "lowest_empty_state_shares": {"Si": 0.0, "O": 0.14, "Hf": 0.85, "Gd": 0.0}, "threshold_shift_V": -0.52, "largest_force_left_eV_per_angstrom": 0.152, "dopants": {"Gd": {"effective_coordination_number": 5.23, "oxygen_bond_angstrom": 2.286, "share_of_its_oxygens_on_Si": 0.52, "share_of_its_oxygens_on_Hf": 0.48}}, "Si_O_Si_bridges": 38, "oxygens_on_one_Si": 20, "O_O_bonds": 0}, "structure_from_the_learned_potentials": {"cell_angstrom": [10.5, 10.5, 31.0], "elements": "Si O O O O Si O Si O O O O O O O O Si O O O O Si Si O Si Si Si Si O O O O O O O O O Si O O O Si Si O O O Si O Si Si Si Si O O Si O O O O O O O Si Si O O Si Si O Si O O Hf O O O Hf O O Hf O Hf Hf Hf O O O Hf Hf Hf O O O O O O O O O O O Hf O Hf Hf O O O Hf Hf O Hf O Hf O O O O O Hf Hf O O O O O Hf O O O O Hf Hf O Hf O O O O O O O Hf Hf O Gd O O O O O Gd Gd O O O Gd O O Gd O Gd O Gd Gd Gd O O Gd O Gd Gd O O", "tags": "111110011001101000000000011101110111111111001001100110110110101100000001212111111121211212121212122122221121111111212222212221112212211122221222111111111111111111111111111111", "positions_angstrom": [[2.456, 9.707, 11.166], [8.644, 6.138, 11.155], [6.746, 4.537, 12.039], [2.187, 8.198, 10.632], [3.931, 10.279, 10.62], [8.188, 0.898, 7.009], [1.486, 5.811, 5.36], [3.938, 1.625, 15.594], [9.885, 7.842, 12.856], [5.612, 6.841, 7.356], [10.018, 4.666, 8.619], [8.844, 1.1, 11.343], [3.974, 6.244, 10.535], [2.063, 1.444, 7.98], [8.756, 8.824, 10.609], [3.98, 1.221, 6.031], [5.26, 0.381, 6.602], [0.76, 6.857, 7.675], [5.217, 0.581, 8.203], [10.128, 4.132, 6.113], [8.543, 2.496, 7.336], [6.962, 6.324, 8.155], [1.515, 7.2, 6.269], [6.756, 0.891, 6.197], [4.861, 9.972, 9.311], [2.474, 6.63, 10.866], [9.502, 2.382, 10.56], [9.977, 3.447, 13.183], [9.312, 0.175, 6.035], [4.479, 5.855, 13.769], [8.559, 6.807, 17.81], [10.3, 1.848, 16.391], [3.102, 7.544, 6.483], [4.421, 2.369, 14.262], [6.852, 0.759, 13.215], [4.345, 2.488, 16.952], [6.279, 9.448, 9.94], [1.018, 2.526, 15.575], [1.429, 0.117, 10.302], [10.321, 1.78, 9.309], [6.69, 5.54, 9.604], [8.429, 0.995, 12.911], [1.259, 4.335, 6.073], [4.125, 8.691, 8.618], [1.433, 5.74, 9.998], [7.865, 5.227, 7.29], [2.407, 1.551, 6.35], [7.178, 7.89, 12.503], [7.566, 3.367, 16.631], [0.943, 5.465, 8.496], [9.067, 4.085, 7.368], [7.772, 9.148, 9.352], [8.576, 2.604, 13.366], [0.387, 9.993, 7.899], [8.668, 7.683, 11.817], [0.694, 2.734, 13.985], [1.448, 0.438, 5.654], [8.303, 3.452, 10.18], [8.896, 4.258, 16.718], [7.754, 7.709, 8.588], [10.395, 3.247, 11.62], [8.077, 10.421, 8.354], [7.711, 4.856, 10.746], [3.394, 7.046, 13.575], [0.643, 8.482, 5.716], [5.111, 9.277, 6.278], [0.287, 9.986, 6.276], [4.492, 8.036, 7.161], [2.027, 2.975, 5.616], [0.948, 0.635, 8.9], [1.867, 4.512, 7.576], [9.224, 1.042, 19.775], [8.562, 9.754, 24.102], [8.835, 2.746, 21.899], [4.681, 9.748, 25.588], [3.628, 2.697, 22.002], [10.299, 0.955, 21.535], [4.759, 0.206, 15.81], [6.156, 9.795, 21.642], [2.705, 6.222, 19.705], [4.346, 8.196, 12.915], [5.145, 8.01, 21.46], [0.728, 0.993, 25.198], [10.144, 8.114, 21.557], [7.447, 1.006, 23.818], [9.29, 8.373, 19.717], [3.766, 8.076, 19.976], [5.979, 1.0, 25.212], [10.361, 7.895, 17.808], [3.319, 6.239, 24.107], [6.394, 4.571, 19.752], [1.872, 9.741, 25.626], [10.169, 9.579, 16.614], [4.682, 6.242, 25.589], [3.62, 6.149, 21.812], [1.874, 6.238, 25.626], [3.965, 1.168, 19.764], [7.127, 6.254, 25.64], [1.877, 2.739, 25.625], [3.803, 6.099, 18.07], [4.732, 4.498, 23.624], [0.73, 7.991, 25.203], [4.728, 0.996, 23.626], [0.729, 4.491, 25.202], [2.263, 9.398, 20.462], [3.789, 4.241, 19.868], [4.685, 2.75, 25.581], [9.2, 6.238, 21.793], [7.569, 2.84, 20.171], [7.642, 9.793, 20.039], [1.445, 2.69, 18.503], [2.379, 2.703, 20.305], [1.292, 4.694, 20.319], [10.214, 4.345, 21.516], [9.974, 1.005, 23.615], [0.837, 9.709, 21.935], [9.979, 7.999, 23.619], [4.732, 7.99, 23.63], [9.932, 9.754, 25.573], [5.978, 4.501, 25.214], [8.565, 6.254, 24.107], [0.881, 2.686, 21.767], [7.45, 8.002, 23.822], [7.128, 2.752, 25.634], [7.124, 9.752, 25.631], [8.808, 9.792, 21.893], [5.05, 4.603, 21.508], [3.634, 9.823, 21.967], [2.201, 0.991, 23.811], [9.933, 6.249, 25.58], [10.279, 7.045, 15.792], [8.563, 2.755, 24.103], [3.318, 9.742, 24.109], [7.359, 10.183, 17.99], [5.034, 1.036, 21.514], [6.551, 8.111, 19.877], [9.976, 4.502, 23.618], [2.205, 7.989, 23.817], [7.449, 4.508, 23.823], [2.201, 4.49, 23.812], [1.36, 7.532, 20.781], [9.935, 2.75, 25.575], [5.98, 7.998, 25.216], [3.317, 2.742, 24.104], [1.327, 4.066, 16.059], [5.889, 9.385, 13.911], [1.431, 0.814, 20.231], [2.286, 1.471, 15.677], [9.331, 0.068, 13.867], [7.29, 8.566, 15.318], [2.233, 6.378, 12.511], [5.56, 6.46, 11.868], [0.471, 0.716, 18.175], [7.378, 2.07, 15.672], [6.22, 6.272, 21.694], [1.068, 6.378, 18.29], [8.176, 6.468, 15.753], [6.17, 2.846, 21.669], [2.35, 7.539, 14.708], [0.196, 4.382, 18.041], [9.704, 4.917, 13.752], [4.94, 4.417, 17.898], [6.993, 2.791, 18.067], [1.014, 5.72, 14.639], [0.578, 9.119, 14.089], [5.494, 0.887, 18.001], [9.108, 4.274, 19.79], [2.042, 9.85, 12.706], [6.314, 3.154, 13.903], [1.304, 9.218, 18.638], [7.762, 6.334, 19.906], [8.304, 10.454, 16.015], [6.547, 1.07, 20.002], [6.513, 4.495, 15.958]]}, "structure_after_r2SCAN": {"cell_angstrom": [10.5, 10.5, 31.0], "elements": "Si O O O O Si O Si O O O O O O O O Si O O O O Si Si O Si Si Si Si O O O O O O O O O Si O O O Si Si O O O Si O Si Si Si Si O O Si O O O O O O O Si Si O O Si Si O Si O O Hf O O O Hf O O Hf O Hf Hf Hf O O O Hf Hf Hf O O O O O O O O O O O Hf O Hf Hf O O O Hf Hf O Hf O Hf O O O O O Hf Hf O O O O O Hf O O O O Hf Hf O Hf O O O O O O O Hf Hf O Gd O O O O O Gd Gd O O O Gd O O Gd O Gd O Gd Gd Gd O O Gd O Gd Gd O O", "tags": "111110011001101000000000011101110111111111001001100110110110101100000001212111111121211212121212122122221121111111212222212221112212211122221222111111111111111111111111111111", "positions_angstrom": [[2.489, 9.765, 11.159], [8.71, 6.153, 11.03], [6.829, 4.569, 11.947], [2.2, 8.251, 10.642], [3.941, 10.335, 10.591], [8.188, 0.898, 7.009], [1.486, 5.811, 5.36], [4.074, 1.724, 15.4], [10.05, 7.761, 12.773], [5.612, 6.841, 7.356], [10.018, 4.666, 8.619], [8.818, 1.125, 11.173], [4.035, 6.334, 10.356], [2.063, 1.444, 7.98], [8.814, 8.834, 10.58], [3.98, 1.221, 6.031], [5.26, 0.381, 6.602], [0.76, 6.857, 7.675], [5.217, 0.581, 8.203], [10.128, 4.132, 6.113], [8.543, 2.496, 7.336], [6.962, 6.324, 8.155], [1.515, 7.2, 6.269], [6.756, 0.891, 6.197], [4.861, 9.972, 9.311], [2.551, 6.683, 10.776], [9.489, 2.407, 10.418], [10.007, 3.493, 13.017], [9.312, 0.175, 6.035], [4.702, 5.824, 13.623], [8.903, 6.939, 17.579], [10.446, 1.963, 16.153], [3.102, 7.544, 6.483], [4.485, 2.41, 14.018], [6.955, 0.746, 13.135], [4.57, 2.647, 16.684], [6.283, 9.416, 9.941], [1.174, 2.634, 15.347], [1.416, 0.153, 10.321], [10.325, 1.796, 9.197], [6.689, 5.539, 9.575], [8.501, 1.002, 12.756], [1.259, 4.335, 6.073], [4.125, 8.691, 8.618], [1.463, 5.778, 9.981], [7.865, 5.227, 7.29], [2.407, 1.551, 6.35], [7.351, 7.864, 12.533], [7.826, 3.517, 16.431], [0.943, 5.465, 8.496], [9.067, 4.085, 7.368], [7.792, 9.15, 9.348], [8.654, 2.603, 13.23], [0.387, 9.993, 7.899], [8.793, 7.668, 11.77], [0.807, 2.861, 13.768], [1.448, 0.438, 5.654], [8.284, 3.459, 10.034], [9.165, 4.381, 16.481], [7.754, 7.709, 8.588], [10.391, 3.292, 11.448], [8.077, 10.421, 8.354], [7.775, 4.864, 10.656], [3.6, 7.014, 13.49], [0.643, 8.482, 5.716], [5.111, 9.277, 6.278], [0.287, 9.986, 6.276], [4.492, 8.036, 7.161], [2.027, 2.975, 5.616], [0.948, 0.635, 8.9], [1.867, 4.512, 7.576], [9.594, 1.21, 19.554], [8.959, 9.953, 23.835], [9.192, 2.929, 21.663], [5.079, 9.946, 25.322], [3.978, 2.897, 21.748], [10.678, 1.14, 21.288], [4.879, 0.301, 15.648], [6.511, 9.995, 21.416], [3.016, 6.425, 19.475], [4.487, 8.187, 12.796], [5.492, 8.22, 21.212], [1.125, 1.191, 24.932], [10.492, 8.303, 21.305], [7.844, 1.204, 23.552], [9.628, 8.562, 19.474], [4.1, 8.262, 19.742], [6.376, 1.199, 24.946], [10.656, 8.051, 17.577], [3.716, 6.437, 23.841], [6.697, 4.749, 19.534], [2.27, 9.939, 25.36], [10.501, 9.712, 16.366], [5.079, 6.44, 25.323], [3.974, 6.357, 21.585], [2.271, 6.436, 25.36], [4.338, 1.441, 19.515], [7.524, 6.452, 25.374], [2.274, 2.938, 25.359], [4.058, 6.307, 17.817], [5.129, 4.696, 23.358], [1.127, 8.19, 24.937], [5.125, 1.194, 23.36], [1.126, 4.689, 24.936], [2.601, 9.57, 20.226], [4.092, 4.471, 19.648], [5.082, 2.948, 25.315], [9.565, 6.431, 21.554], [7.89, 3.036, 19.961], [7.987, 9.993, 19.833], [1.756, 2.899, 18.283], [2.717, 2.91, 20.064], [1.618, 4.906, 20.094], [10.553, 4.528, 21.272], [10.372, 1.203, 23.348], [1.184, 9.89, 21.671], [10.376, 8.198, 23.353], [5.129, 8.189, 23.363], [10.329, 9.953, 25.306], [6.376, 4.699, 24.948], [8.962, 6.452, 23.841], [1.223, 2.879, 21.494], [7.847, 8.201, 23.556], [7.525, 2.95, 25.368], [7.522, 9.95, 25.365], [9.179, 9.978, 21.652], [5.385, 4.807, 21.259], [3.996, 10.028, 21.701], [2.598, 1.189, 23.544], [10.33, 6.447, 25.314], [10.526, 7.186, 15.563], [8.96, 2.953, 23.837], [3.715, 9.94, 23.843], [7.708, 10.365, 17.818], [5.392, 1.242, 21.269], [6.879, 8.331, 19.645], [10.374, 4.701, 23.352], [2.602, 8.188, 23.551], [7.846, 4.706, 23.557], [2.598, 4.688, 23.546], [1.702, 7.713, 20.555], [10.332, 2.949, 25.308], [6.378, 8.196, 24.95], [3.714, 2.941, 23.838], [1.554, 4.158, 15.807], [5.949, 9.463, 13.909], [1.83, 1.0, 20.007], [2.423, 1.568, 15.528], [9.499, 0.097, 13.634], [7.501, 8.722, 15.236], [2.421, 6.359, 12.419], [5.7, 6.563, 11.666], [0.813, 0.89, 17.943], [7.509, 2.193, 15.539], [6.546, 6.477, 21.452], [1.372, 6.583, 18.082], [8.378, 6.631, 15.483], [6.51, 3.057, 21.447], [2.58, 7.505, 14.626], [0.471, 4.601, 17.812], [9.693, 4.962, 13.575], [5.195, 4.602, 17.647], [7.294, 2.972, 17.889], [1.116, 5.756, 14.328], [0.724, 9.124, 14.059], [5.814, 1.069, 17.762], [9.426, 4.439, 19.574], [2.206, 9.929, 12.716], [6.366, 3.337, 13.787], [1.628, 9.374, 18.422], [8.091, 6.52, 19.672], [8.584, 10.638, 15.818], [6.91, 1.262, 19.806], [6.766, 4.656, 15.778]]}, "run_times": ["melt and quench of 2 cells with the learned potential PET-MAD, 64 runs (174 atoms): 2,160 to 6,438 s each on 4 vCPUs (AMD EPYC, Intel Xeon).", "r²SCAN relaxation in VASP, 128 runs (174 atoms): 1,332 to 7,507 s each on 16 vCPUs (AMD EPYC, Intel Xeon).", "HSE06 single point in VASP, 4 runs (174 atoms): 1,498 to 1,744 s each on 16 vCPUs (AMD EPYC)."]}